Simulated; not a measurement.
{"series": "Capture at the levels of Pd_Ga in β-Ga₂O₃", "what_changes": "the charge", "about": "These values are gathered from the members' own records, and the series may have further members that aren't given here. A pair of members is compared in the methods that have both. The methods disagree on it if two put it in opposite orders, each by more than any stated margin, and it's otherwise too close to tell if one is within that margin. Signs are counted likewise. A percentage is null where the mean size is within the margin. Agreement between methods doesn't show that they're right.", "quantities": [{"quantity": "the level above the valence band, in eV", "methods_and_checks": ["DFT, in supercells of 120 to 224 sites, with the screened hybrid HSE06, r²SCAN with 1/ε∞ of exact exchange (DD-r²SCAN), the middle-range hybrid HISS and plain r²SCAN. Each has its own band edges and its own curves, along the line between the two charges' minima. A small v is a vacancy. HSE06's levels passed their lab check, missing 55 measured ones, mostly in Si, Ge and GaN, by 0.13 eV on average (10% of the gap), while HISS's and r²SCAN's failed it. HSE06's differences within a host missed by 0.14 eV, nearly their own mean size, its only three in oxides were about 0.4 eV too shallow, and no gate oxide or silicon nitride was checked."], "members": [{"member": "(+1/0)", "note": "It lies on site 2 of Ga's 2 kinds (6 O at a mean 2.00 Å in the crystal).", "HSE06": 2.42, "DD-r²SCAN": 2.88, "HISS": 2.78, "r²SCAN": 1.76}, {"member": "(0/-1)", "note": "It lies on site 2 of Ga's 2 kinds (6 O at a mean 2.00 Å in the crystal).", "HSE06": 3.15, "DD-r²SCAN": 3.51, "HISS": 3.52, "r²SCAN": 2.44}], "agreement": {"margin": 0.03, "all methods": {"on_each_member's_sign": {"agree": 2, "disagree": 0}, "on_each_pair's_order": {"disagree": 0}}, "DD-r²SCAN against HSE06": {"on_each_member's_sign": {"agree": 2, "disagree": 0}, "on_each_pair's_order": {"disagree": 0}, "mean_difference": 0.41, "mean_absolute_difference_as_percent_of_the_mean_size": 14.7, "mean_absolute_difference_in_changes_between_members_as_percent_of_their_mean_size": 13.7}, "HISS against HSE06": {"on_each_member's_sign": {"agree": 2, "disagree": 0}, "on_each_pair's_order": {"disagree": 0}, "mean_difference": 0.365, "mean_absolute_difference_as_percent_of_the_mean_size": 13.1, "mean_absolute_difference_in_changes_between_members_as_percent_of_their_mean_size": 1.4}, "r²SCAN against HSE06": {"on_each_member's_sign": {"agree": 2, "disagree": 0}, "on_each_pair's_order": {"disagree": 0}, "mean_difference": -0.685, "mean_absolute_difference_as_percent_of_the_mean_size": 24.6, "mean_absolute_difference_in_changes_between_members_as_percent_of_their_mean_size": 6.8}}}, {"quantity": "the mean of the two charges' relaxation energies, in eV", "methods_and_checks": ["DFT, in supercells of 120 to 224 sites, with the screened hybrid HSE06, r²SCAN with 1/ε∞ of exact exchange (DD-r²SCAN), the middle-range hybrid HISS and plain r²SCAN. Each has its own band edges and its own curves, along the line between the two charges' minima. A small v is a vacancy. These missed their lab check: 20 in HSE06, mostly in GaN, were too large by 0.17 eV on average (53% of their mean), as an offset and not a factor, though changes within a host were good to 28%."], "members": [{"member": "(+1/0)", "note": "It lies on site 2 of Ga's 2 kinds (6 O at a mean 2.00 Å in the crystal).", "HSE06": 1.23, "DD-r²SCAN": 1.29, "HISS": 1.36, "r²SCAN": 1.08}, {"member": "(0/-1)", "note": "It lies on site 2 of Ga's 2 kinds (6 O at a mean 2.00 Å in the crystal).", "HSE06": 1.27, "DD-r²SCAN": 1.35, "HISS": 1.42, "r²SCAN": 1.1}], "agreement": {"margin": 0.03, "all methods": {"on_each_member's_sign": {"agree": 2, "disagree": 0}, "on_each_pair's_order": {"agree": 0, "disagree": 0}}, "DD-r²SCAN against HSE06": {"on_each_member's_sign": {"agree": 2, "disagree": 0}, "on_each_pair's_order": {"disagree": 0}, "mean_difference": 0.07, "mean_absolute_difference_as_percent_of_the_mean_size": 5.6, "mean_absolute_difference_in_changes_between_members_as_percent_of_their_mean_size": 50.0}, "HISS against HSE06": {"on_each_member's_sign": {"agree": 2, "disagree": 0}, "on_each_pair's_order": {"disagree": 0}, "mean_absolute_difference_as_percent_of_the_mean_size": 11.2, "mean_absolute_difference_in_changes_between_members_as_percent_of_their_mean_size": 50.0}, "r²SCAN against HSE06": {"on_each_member's_sign": {"agree": 2, "disagree": 0}, "on_each_pair's_order": {"agree": 0, "disagree": 0}, "mean_difference": -0.16, "mean_absolute_difference_as_percent_of_the_mean_size": 12.8, "mean_absolute_difference_in_changes_between_members_as_percent_of_their_mean_size": 50.0}}}, {"quantity": "the classical barrier to capturing an electron, in eV, where the level is in the gap and the curves give one under 2.5", "methods_and_checks": ["DFT, in supercells of 120 to 224 sites, with the screened hybrid HSE06, r²SCAN with 1/ε∞ of exact exchange (DD-r²SCAN), the middle-range hybrid HISS and plain r²SCAN. Each has its own band edges and its own curves, along the line between the two charges' minima. A small v is a vacancy. These missed their lab check: half of 16 in HSE06 were 0.12 to 2.3 eV where the measured activation energy is under 0.09, so a high one doesn't show that the real capture is slow."], "members": [{"member": "(+1/0)", "note": "It lies on site 2 of Ga's 2 kinds (6 O at a mean 2.00 Å in the crystal). HSE06's, DD-r²SCAN's, HISS's and r²SCAN's rest on an extended curve.", "HSE06": 0.08, "r²SCAN": 0.01}, {"member": "(0/-1)", "note": "It lies on site 2 of Ga's 2 kinds (6 O at a mean 2.00 Å in the crystal).", "HSE06": 0.01, "DD-r²SCAN": 0.07, "HISS": 0.03, "r²SCAN": 0.07}]}, {"quantity": "the classical barrier to capturing a hole, in eV, where the level is in the gap and the curves give one under 2.5", "methods_and_checks": ["DFT, in supercells of 120 to 224 sites, with the screened hybrid HSE06, r²SCAN with 1/ε∞ of exact exchange (DD-r²SCAN), the middle-range hybrid HISS and plain r²SCAN. Each has its own band edges and its own curves, along the line between the two charges' minima. A small v is a vacancy. These missed their lab check: half of 16 in HSE06 were 0.12 to 2.3 eV where the measured activation energy is under 0.09, so a high one doesn't show that the real capture is slow."], "members": [{"member": "(+1/0)", "note": "It lies on site 2 of Ga's 2 kinds (6 O at a mean 2.00 Å in the crystal)."}, {"member": "(0/-1)", "note": "It lies on site 2 of Ga's 2 kinds (6 O at a mean 2.00 Å in the crystal). HSE06's, DD-r²SCAN's, HISS's and r²SCAN's rest on an extended curve."}]}]}